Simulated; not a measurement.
{"formula": "InP", "space_group": "F-43m", "property": "point defect", "of": {"defect": "interstitial Ti"}, "method": {"name": "DD-RSH-CAM supercell at one k-point, with the atoms relaxed from where r²SCAN+rVV10 left them after a search in PBEsol, and corrected for its size, with r²SCAN+rVV10's changes of energy in a larger supercell of 128 atoms", "program": "Our DFT code for the hybrid's energies, with VASP 6.6.1 for the search and the defect's orbitals, our DFT code for the band gap and the permittivities, and pydefect 0.10.1 for the correction", "known_error": "Only four levels of V to Ni in semiconductors were checked, which were 0.5 eV from measured ones on average and up to 1.2; those tests had no larger supercell and no relaxation in the hybrid. This method failed a later check on impurities of many sorts, though it would have passed without the cases in Ge. It missed 6 of 24 measured levels, and we allowed at most a fifth. With each missed one put at a band edge, it was off by 19% of the gap on average, and a guess of mid-gap by 28%. That leaves out 82 more, which it hadn't settled or hadn't been run for. Of the 17 in hosts other than Ge it missed 3, and was off by 14%, against that guess's 25%. Those checks against measurement, and any on this hybrid's levels in the notes, took its energies from VASP, and weren't repeated with our DFT code's, which are used here."}, "notes": ["Charges from +4 to −2 were calculated, in a supercell of 54 atoms whose images lie 12.5 Å apart. There, at one mean-value k-point, away from Γ, VASP relaxed 26 defect structures with PBEsol, and then, with r²SCAN+rVV10, the best at each charge that the defect held. A relaxation stops, often at its first step in the second functional, once it is predicted to gain under 4 meV more in the first or 8 meV in the second, and that gain is counted. One that runs out of steps may have up to 50 meV left. The size correction (after Kumagai and Oba) uses a static permittivity of 12.5.", "Each charge's spin was chosen at a k-point that splits degenerate levels, and in PBEsol unless another came close there, so a higher one may be the true one. Only its likeliest places were calculated, so a lower one may have been missed. Only the nearest neighbours are listed, so longer bonds may be left out."], "caution": "Some of these results are doubtful; see the notes after them.", "structure": {"cell": {"a": 5.886}, "sites": [["In", "4a", 0, 0, 0], ["P", "4c", 0.25, 0.25, 0.25]], "relaxed_in": "r²SCAN+rVV10", "starting_structure": "a measured one from the Crystallography Open Database"}, "values": {"host_band_gap_eV": 1.46, "stable_charges": null, "transition_levels": [{"charges": "+4/+3", "above_valence_band_eV": 0.0, "below_conduction_band_eV": 1.45}, {"charges": "+3/+2", "above_valence_band_eV": 0.43, "below_conduction_band_eV": 1.03}, {"charges": "+2/+1", "above_valence_band_eV": null, "below_conduction_band_eV": null}, {"charges": "+1/0", "above_valence_band_eV": null, "below_conduction_band_eV": null}], "capture_of_a_carrier": {"charge_before": 3, "captures": "electron", "zero_phonon_line_eV": 1.03, "relaxation_energy_eV": 0.21, "mean_phonon_energy_meV": 35, "huang_rhys_factor": null, "classical_barrier_to_nonradiative_capture_eV": null, "emission_peak_if_radiative_eV": 0.82, "emission_width_at_300_K_eV": 0.26}}, "ground_state": {"method": "r²SCAN+rVV10", "program": "our DFT code", "energy_above_hull_meV_per_atom": 0, "magnetic_order": "none"}, "notes_on_the_results": {"notes": ["VASP then relaxed the perfect cell and seven of the defect's structures in DD-RSH-CAM, on the same lattice but without dispersion forces. The perfect cell's atoms hardly moved. The valence-band top is the perfect cell's highest level, moved by r²SCAN's step from its k-point to the true top, and the gap of 1.5 eV is DD-RSH-CAM's by our DFT code. DD-RSH-CAM's share of exact exchange falls from 100% at short range to 10% at long range, which is the inverse of the crystal's electronic permittivity, and is half way between at 0.4 Å. Our DFT code then relaxed each of VASP's DD-RSH-CAM supercells further, with its own PAW files, starting from VASP's spins, and sought no other spin. The hybrid's structures, energies and forces, the potentials for its size corrections and the perfect cell's moves, gain and levels are all our DFT code's. VASP's runs give only the shapes and heights of the defect's orbitals, which decide whether a state counts, and the atoms' shares of the spin.", "With r²SCAN+rVV10, VASP also relaxed the states that are stable or nearly so in a larger supercell, of 128 atoms whose images lie 16.6 Å apart, and corrected them likewise. That changed their energies by −0.22 eV at +4, +0.05 eV at +3, +0.05 eV at +2 and +0.01 eV at +1. DD-RSH-CAM wasn't run in that cell, and its energies at those charges are given the same changes. A still larger cell might move a level by up to as much again, either way.", "As the Fermi level rises through the gap, the defect's charge seems to go from +4 to +3, then +2, then +1, then 0. (+4/+3) lies 0.00 eV above the valence-band top and 1.45 eV below the conduction-band bottom. (+3/+2) lies 0.43 eV above the valence-band top and 1.03 eV below the conduction-band bottom. (+2/+1) isn't settled: at a charge of +1, a further electron may well be held like the one before it, but this method can't show by how much. (+1/0) isn't settled: at a charge of +1, a further electron may well be held like the one before it, but this method can't show by how much. It isn't known whether the defect can turn negative.", "Counting from the valence-band top, the study from r²SCAN+rVV10's energies, in HSE06's gap of 1.4 eV, has (+4/+3) at 0.20 eV; (+3/+2) at 0.51 eV; (+2/+1) at 1.19 eV; (+1/0) not settled. That puts (+4/+3) 1.21 eV, (+3/+2) 0.91 eV and (+2/+1) 0.22 eV below HSE06's conduction-band bottom. Not all of that study's levels are settled.", "At a charge of +4, it has 4 P at 2.40 Å. At a charge of +3, with one unpaired electron and 84% of the atoms' spin on one Ti, it has 4 P at 2.46 to 2.48 Å. At a charge of +2, with two unpaired electrons and 91% of the atoms' spin on one Ti, it has 4 P at 2.49 to 2.56 Å.", "At a charge of +3 the defect can capture an electron from the conduction-band bottom, which frees 1.03 eV. The atoms then move, and give 0.21 eV to phonons, so the emission peaks at 0.82 eV. By the forces that set off that motion, the phonons' mean energy is 35 meV. That makes the band 0.20 eV wide at half its height in the cold, and 0.26 eV at 300 K. The classical barrier to capture and the Huang–Rhys factor are too sensitive to the small forces that were left on the initial structure to be given. Any error in DD-RSH-CAM's gap passes into these energies. Stiff modes rule the phonons' mean energy, so a Huang–Rhys factor made from it would be a lower bound. This isn't the light of a transition within Ti's own d or f shells, which wasn't calculated. This hybrid's light wasn't checked against measurement.", "At a charge of −2 at least one starting structure didn't settle, or rearranged the whole cell, and is left out. Where Ti has a partly filled d or f shell, its levels are less sure, since its starting structures and spins come from semilocal functionals, and a hybrid too can misplace such a shell. That near the valence-band top, and at so high a charge, (+4/+3) may not lie in the gap at all, given the error of the correction for the cell's size.", "These further numbers aren't settled. By DD-RSH-CAM's own states, at +4, +3, +2, +1, 0, −1 and −2, (+2/+1) lies 0.05 eV inside the conduction band, and (+1/0) lies 0.93 eV inside the conduction band.", "The remaining notes are on the crystal's structure and ground state.", "At its size, the gap in r²SCAN+rVV10 is typically 20 to 40% too narrow, by our tests, and can be under half the real one."]}, "run_times": {"this_property": ["Our DFT code, r²SCAN DFPT permittivity and Born charges with their ground state (2 atoms, 432 k-points, 2,000-point k-mesh for the density and further k-points of its own for the field's response): 9 s on 4 vCPUs (Intel Xeon).", "Our DFT code, RPA@r²SCAN dielectric matrix at one q-point with its ground state (2 atoms, 2×2×2 k-mesh, 458 empty bands, 150 eV screening cutoff): 2 s on 4 vCPUs (AMD EPYC).", "Our DFT code, DD-RSH-CAM single point (2 atoms, 7×7×7 k-mesh): 8 s on 16 vCPUs (AMD EPYC).", "Our DFT code, DD-RSH-CAM's screened stand-in single point with band energies (2 atoms, 7×7×7 k-mesh, bands at 2 k-points): 17 s on 16 vCPUs (AMD EPYC).", "Our DFT code, r²SCAN single point, 2 runs (2 atoms): 2 s (6×6×6 k-mesh) and 3 s (9×9×9 k-mesh) on 4 vCPUs (Intel Xeon).", "Our DFT code, r²SCAN single point with band energies, 3 runs (2 atoms): from 4 s (7×7×7 k-mesh, bands at 4 k-points) to 7 s (6×6×6 k-mesh, bands at 45 k-points) on 4 vCPUs, summing to 17 s.", "Our DFT code, HSE06 single point with band energies (2 atoms, 7×7×7 k-mesh, bands at 2 k-points): 11 s on 16 vCPUs (AMD EPYC).", "Our DFT code, r²SCAN DFPT Γ-point phonons, permittivity and Born charges with their ground state (2 atoms, 432 k-points, 2,000-point k-mesh for the density and further k-points of its own for the field's response): 14 s on 4 vCPUs (AMD EPYC).", "pydefect, finite-size charge corrections, 45 runs: 1 to 4 s each on 4 vCPUs, summing to 96 s.", "Our DFT code, DD-RSH-CAM single point of a supercell, 2 runs (1 k-point): 3.5 min (54 atoms) and 18 min (55 atoms, spin-polarised) on 4 vCPUs (Intel Xeon).", "Our DFT code, DD-RSH-CAM further relaxation of a supercell's atoms, 8 runs (1 k-point): from 2.4 min (54 atoms, 1 step) to 29 min (55 atoms, spin-polarised, 2 steps) on 4 vCPUs (Intel Xeon), summing to 97 min.", "Its runs, timed or not, include those on the perfect crystal, and the semilocal search for the defect's structures."]}}